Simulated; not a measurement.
{"formula": "Ba2AlTaO6", "space_group": "Fm-3m", "property": "band gap", "method": {"name": "HSE06, without phonons or spin–orbit coupling, but for the values that name the coupling", "program": "dft"}, "notes": ["The change that spin–orbit coupling makes to the gap is from HSE06 made self-consistent with it."], "structure": {"cell": {"a": 7.974}, "sites": [["Ba", "8c", 0.25, 0.25, 0.25], ["Al", "4a", 0, 0, 0], ["Ta", "4b", 0.5, 0.5, 0.5], ["O", "24e", 0.2479, 0, 0]], "relaxed_in": "r²SCAN", "starting_structure": "a calculated one from the Alexandria database"}, "values": {"band_gap_eV": 5.18, "gap_type": "direct", "valence_top_at": "Γ", "conduction_bottom_at": "Γ", "least_direct_gap_eV": 5.18, "band_gap_with_spin_orbit_eV": 5.08, "least_direct_gap_with_spin_orbit_eV": 5.08}, "ground_state": {"method": "r²SCAN", "program": "dft", "energy_above_hull_meV_per_atom": 0, "band_gap_eV": 4.14, "band_gap_with_spin_orbit_eV": 4.03, "magnetic_order": "none"}, "notes_on_the_results": {"on_the_method": {"known_error": "In our tests on 35 oxides of early transition metals to which it gave over 4 eV, HSE06's gap was always wider than the measured one, mostly an edge of absorption, by 1.0 eV on average."}}, "run_times": {"this_property": ["HSE06 single point, 2 runs (10 atoms): 8 s (3×3×3 k-mesh) and 15 s (4×4×4 k-mesh) on 16 vCPUs (AMD EPYC).", "HSE06+SOC single point (10 atoms, 3×3×3 k-mesh): 20 s on 16 vCPUs (AMD EPYC).", "Together these used 11 vCPU-minutes."]}}